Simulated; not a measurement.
{"formula": "TbAuSn", "space_group": "P6_3mc", "property": "Seebeck coefficient against doping and temperature", "of": {"carriers": "electrons"}, "method": {"name": "Boltzmann equation at a constant relaxation time, on HSE06's bands without spin–orbit coupling, as our own script fitted them to its levels and r²SCAN's", "program": "Our DFT code and BoltzTraP2 26.3.1", "known_error": "In our tests on five undoped semimetals at 300 K, it had the wrong sign in two, and missed the measured coefficients by 8 to 79 μV/K, while it gave another, Fe₂VAl, a false gap of about 1 eV. In later tests with our DFT code on ScAs and WSi₂, whose bands overlap by over 1 eV, it had the right signs, and missed their small coefficients by up to 7 μV/K. Our only test on a doped crystal whose bands overlap by over 0.1 eV in r²SCAN was Cu₃SbSe₄, which is really a semiconductor, and there it missed measured coefficients by up to 370 μV/K. Those tests were with spin–orbit coupling."}, "notes": ["Each mass is that of one parabolic band with as many electrons and the same conductivity or Seebeck coefficient. Those are of the electrons alone, and count the undoped crystal's own among them.", "The values without an axis are for grains of all orientations side by side.", "While one sign of carrier conducts, the coefficient depends on how the relaxation time changes with energy, and not on its length. The second set of values has scattering in proportion to the density of states, which in doped crystals missed measurements by more, nearly always falling short, and sometimes had the wrong sign. Among undoped semimetals it had the measured sign in CoSi, NbP, NbAs, TaAs and ScAs, but on r²SCAN's bands not in Fe₂VAl.", "Doping only moves the Fermi level in the static crystal's bands, which is crude at 10²¹ per cm³. Phonon drag and polarons are left out, and whether the crystal can be so doped or so heated isn't calculated.", "The remaining notes are on the crystal's structure and ground state.", "A real form can lie above another if it is made at high pressure or temperature. DFT can also misrank two forms, as r²SCAN puts rutile above anatase, and hcp Co above bcc.", "Tb is calculated as trivalent, with its 4f electrons held in the core, so their moment and levels are left out. Its PAW file is pslibrary's, regenerated with an added f projector that was set by agreement with VASP.", "The ground state's values with spin–orbit coupling are our DFT code's without it, plus the changes that VASP finds in r²SCAN, since our DFT code can't add it with our PAW files that hold 4f electrons in the core."], "caution": "Some of these results are doubtful; see the notes after them.", "structure": {"cell": {"a": 4.673, "c": 7.479}, "sites": [["Tb", "2a", 0, 0, 0], ["Au", "2b", "1/3", "2/3", 0.1701], ["Sn", "2b", "1/3", "2/3", 0.7741]], "relaxed_in": "r²SCAN", "starting_structure": "a calculated one from the Materials Project"}, "values": {"net_doping_per_cm3": [1e+18, 1e+19, 1e+20, 1e+21], "seebeck_coefficient_microvolt_per_K": {"300 K": [-14, -15, -16, -23], "600 K": [-20, -20, -25, -41], "900 K": [-20, -20, -26, -51]}, "seebeck_coefficient_with_scattering_by_density_of_states_microvolt_per_K": {"300 K": [58, 56, 46, 25], "600 K": [94, 94, 97, 60], "900 K": [81, 82, 90, 95]}, "seebeck_coefficient_by_axis_microvolt_per_K": {"a": {"300 K": [-12, -13, -14, -19], "600 K": [-16, -16, -20, -32], "900 K": [-14, -14, -19, -39]}, "c": {"300 K": [-26, -26, -29, -42], "600 K": [-43, -44, -52, -75], "900 K": [-52, -53, -64, -98]}}, "conductivity_over_relaxation_time_1e18_per_ohm_m_s": {"300 K": [56, 56, 58, 81], "600 K": [57, 57, 59, 81], "900 K": [60, 60, 62, 80]}, "conductivity_over_relaxation_time_by_axis_1e18_per_ohm_m_s": {"a": {"300 K": [72, 72, 74, 98], "600 K": [73, 73, 75, 97], "900 K": [76, 76, 77, 95]}, "c": {"300 K": [25, 25, 27, 47], "600 K": [26, 26, 28, 49], "900 K": [28, 28, 30, 50]}}, "undoped_seebeck_coefficient_microvolt_per_K": {"300 K": -14, "600 K": -20, "900 K": -19}, "undoped_seebeck_coefficient_with_scattering_by_density_of_states_microvolt_per_K": {"300 K": 58, "600 K": 94, "900 K": 81}, "undoped_seebeck_coefficient_by_axis_microvolt_per_K": {"a": {"300 K": -12, "600 K": -16, "900 K": -13}, "c": {"300 K": -26, "600 K": -43, "900 K": -52}}, "undoped_conductivity_over_relaxation_time_1e18_per_ohm_m_s": {"300 K": 56, "600 K": 57, "900 K": 60}, "undoped_conductivity_over_relaxation_time_by_axis_1e18_per_ohm_m_s": {"a": {"300 K": 71, "600 K": 73, "900 K": 76}, "c": {"300 K": 24, "600 K": 26, "900 K": 28}}, "undoped_carriers_of_each_sign_per_cm3": {"300 K": 2.2e+20, "600 K": 2.5e+20, "900 K": 2.8e+20}, "fermi_level_above_the_conduction_band_bottom_eV": {"300 K": [0.09, 0.09, 0.11, 0.24], "600 K": [0.07, 0.07, 0.09, 0.22], "900 K": [0.03, 0.04, 0.06, 0.2]}, "conductivity_mass_in_electron_masses": {"300 K": [0.46, 0.46, 0.48, 0.64], "600 K": [0.52, 0.53, 0.54, 0.67], "900 K": [0.6, 0.6, 0.61, 0.72]}, "seebeck_mass_in_electron_masses": {"300 K": [1.3, 1.3, 1.3, 1.7], "600 K": [1.4, 1.4, 1.5, 1.7], "900 K": [1.6, 1.6, 1.6, 1.7]}, "highest_power_factor_over_relaxation_time_1e10_W_per_m_K2_s": {"300 K": 4.3, "600 K": 13, "900 K": 21}, "doping_at_that_power_factor_per_cm3": {"300 K": 1e+21, "600 K": 1e+21, "900 K": 1e+21}, "seebeck_coefficient_at_that_power_factor_microvolt_per_K": {"300 K": -23, "600 K": -41, "900 K": -51}, "overlap_of_these_bands_eV": 0.82}, "ground_state": {"method": "r²SCAN", "program": "our DFT code", "energy_above_hull_meV_per_atom": 52, "magnetic_order_without_4f_moments": "none"}, "notes_on_the_results": {"notes": ["The bands are r²SCAN's, corrected by a fit to HSE06's own levels at 78 k-points. Near the edges the fit misses a point that is left out of it by about 18 meV, on average.", "The bands have an overlap of 0.82 eV, against an overlap of 0.71 eV in r²SCAN. A narrow gap or an overlap can change much with the method, and these results with it. The 4f electrons of Tb are held in the core. That leaves out their moments, which would scatter the carriers, and their levels, which may lie in the gap and trap them.", "Within 0.3 eV of their bottom, the conduction bands have minima at M (3 valleys). Valleys with a barrier of under 15 meV between them count as one.", "These bands leave out spin–orbit coupling, which our DFT code can't give with the PAW files that we made to hold 4f in the core. It would change the coefficient wherever it splits or moves a band's edge. In VASP's r²SCAN, the bands have an overlap of 0.71 eV with it, and an overlap of 0.70 eV without.", "BoltzTraP2 interpolated the bands from 667 k-points that symmetry leaves distinct, and misses further points in and around the overlap by about 4 meV.", "If the real crystal has a gap, even HSE06 may leave it too narrow or closed, since the structure was relaxed without one, which can move the bonds that set it.", "The undoped crystal's own electrons and holes change the coefficient by 10 μV/K or more up to 10²¹ per cm³ at 300 K, up to 10²¹ at 600 K and up to 10²¹ at 900 K, and the second set's often at heavier doping and lower temperature too. Those values hang on the overlap, and on giving electrons and holes the same relaxation time.", "The undoped values hang on the overlap, and the coefficient above all on the assumption that electrons and holes have the same relaxation time. At 300, 600 and 900 K the two sets disagree even in its sign, so the bands alone don't settle it.", "The highest power factor is sought among the dopings of 10¹⁷ to 10²¹ per cm³ that give the coefficient the carriers' own sign, and leave the Fermi level within 0.5 eV of the overlap. At 300, 600 and 900 K it is still rising at one of those limits. At 300, 600 and 900 K its coefficient is under 100 μV/K in size, so the carriers' own conduction of heat would leave a poor thermoelectric.", "The remaining notes are on the crystal's structure and ground state.", "The crystal lies 52 meV per atom above another structure of this formula, one built by analogy with a form of GdAuSn, in space group F-43m."]}, "run_times": {"this_property": ["Our DFT code, r²SCAN single point with band energies, 5 runs (6 atoms, 486 k-points): from 14 s (bands at 10 k-points) to 29 s (bands at 179 k-points) on 4 vCPUs (Intel Xeon), summing to 92 s.", "Our DFT code, r²SCAN single point with band energies, 2 runs (6 atoms, 486 k-points): 8 s (bands at 247 k-points) and 13 s (bands at 246 k-points) on 16 vCPUs.", "Gaussian-process model of a hybrid's correction to the bands, 4 runs: 2 s each on 4 vCPUs (Intel Xeon), summing to 8 s.", "Our DFT code, HSE06 single point with band energies, 3 runs (6 atoms, 75 k-points, light settings): from 3.0 min (bands at 20 k-points) to 4.9 min (bands at 28 k-points) on 16 vCPUs (Intel Xeon), summing to 11 min.", "BoltzTraP2, band interpolation and Boltzmann transport (6 atoms, 11 bands, 667 irreducible k-points): 28 s on 4 vCPUs (Intel Xeon).", "BoltzTraP2, band interpolation and search for valleys (6 atoms, 11 bands, 667 irreducible k-points): 23 s on 4 vCPUs (Intel Xeon).", "Together these used 3.2 vCPU-hours."]}}